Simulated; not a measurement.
{"subject": "A step of wet etching: the Ge–Si bond of GeH₃–SiH₃, attacked in water by HF with H₃O⁺, with 3 further water molecules", "context": "The cluster is a free molecule that stands for one site of SiGe, with no lattice to hold it. The etchant is met in acidified HF. Clusters and etchants are crossed systematically, so this needn't be a workable etch, and one step's rate isn't a film's etch rate.", "cluster_smiles": "[GeH3:1][SiH3:2]", "etchant_smiles": "[FH:3].[OH3+]", "numbered_atoms": "1 is the centre, 2 leaves it, and 3 or an atom like it attacks. Protons on N, O, S and halogens are free to move, so the names are of the starting forms.", "total_charge": 1, "method": {"search": "A learned potential (OrbMol-v2), with a correction for the solvent that we fitted to DFT, searched at random for the complexes, intermediates and saddles, with protons passing directly or by way of the other molecules. It kept only paths on which the named etchant breaks the named bond, though a water may bind the centre too, and which leave the cluster's other bonds whole. So an attack by another of the molecules, on another bond or on a capping group may be faster. Most of that search ran on a quicker network that we taught to copy the potential, which then refined the lowest. All structures are closed shells, so no path by way of radicals, or of the solid's own electrons and holes, was searched.", "structures_and_vibrations": "B3LYP-D4 in PySCF, in a C-PCM continuum of water with SMD's radii (but at least 2 Å for metals), then converged the lowest candidates, followed each saddle downhill to both its ends by relaxations in short steps, and gave the vibrations, by differences of its forces. Its basis is def2-SVP on H to F, and def2-TZVP on heavier atoms without the main groups' f functions, with diffuse functions on N, chalcogens and halogens. Every structure, vibration and energy here is from DFT or beyond. ", "energies": "Final energies are single points by PySCF, in the def2-TZVPD basis with density fitting, in SMD's continuum of water at 25 °C, with SMD18's radii for Br and I and at least 2 Å for each metal. Elements past Kr have def2's scalar-relativistic core potentials, and there is no other relativity, no spin–orbit coupling and no counterpoise correction. The second continuum is C-PCM, with 1.2 times the van der Waals radii (1.32 Å for H, and at least 2.4 Å for metals) and no surface tensions. The values in a vacuum are on the same structures. There most ions with two or more negative charges don't bind their last electrons, which only the basis holds in. CCSD(T) is a composite estimate of its basis limit in a vacuum, with ωB97M-V's solvation energy added: Hartree–Fock in quadruple zeta, MP2's correlation extrapolated from triple and quadruple zeta (both by PySCF), and Psi4's DLPNO-CCSD(T) less its local MP2 in triple zeta, with its normal cut-offs, but for a tight one on pairs and looser ones on triples. The bases are jun-cc-pV(n+d)Z for H, B to F and Al to Cl, cc-pwCVnZ for the d block, and aug-cc-pwCVnZ less its highest diffuse shell for the heavier p block, with core potentials from Cu on. The d block's outer cores and the heavier p block's d shells are correlated, and other cores are frozen. On 14 small reactions of ours, the local approximation was 0.014 eV (0.6% of their mean size) from canonical CCSD(T) on average, and at most 0.04 eV (3%), and bound every complex a little too weakly.", "charges_and_bond_orders": "Charges, Wiberg's bond orders (both in intrinsic atomic orbitals) and frontier levels are ωB97M-V's in SMD. Atoms are numbered by their lines in that point's own structure, and angles are in degrees.", "free_energies": "A free energy adds to each method's energy the zero-point and thermal terms of a rigid rotor and harmonic oscillator, with Grimme's free-rotor entropy for soft modes, at 1 mol/L. Each state is the lowest arrangement that was found for it, with no symmetry number or entropy of conformers, so values are for one bond. Changes of conformer and of hydrogen bonds, the moves of protons away from an intermediate's centre or within the reactants' and products' complexes, and a metal's uptake of water are all taken to be fast.", "barriers_and_rates": "The barrier is the largest rise in free energy along the path, from the separate reactants, their complex, or any intermediate that is reached before that rise's top. B3LYP-D4, with estimated thermal terms, judges which minima off the path are so reached. But where such a minimum seemed deep enough to raise the barrier, and its way in lay within about 30 kJ/mol of that top, ωB97M-V at 25 °C settles it for all methods. Every method's barrier is along the path that is lowest by ωB97M-V, which needn't be its own lowest. Rates are Eyring's, with no tunnelling or recrossing. The continuum is that of pure water at 25 °C at every temperature, which is a rough stand-in for a hot or concentrated bath, and its own entropy is counted in the energy. Bringing molecules together costs a gas's entropy here, so a barrier from the separate reactants probably grows too fast with temperature, by roughly 15 kJ/mol in 100 K, and these rates give no reliable activation energy."}, "known_errors": "These calculations missed their check against measurements, in every method. On 31 measured rates of molecules in water, ωB97M-V's barriers are 13 kJ/mol (17%) off on average, which is over a hundredfold in rate. It orders 49 of 53 clearly different pairs of molecules' rates rightly, but its differences are about as far off as the measured ones are large. Against 19 etch rates of Si, Ge and their compounds, each taken as one site's barrier, it's 27 kJ/mol (30%) off, and orders only 16 of 21 clear pairs rightly, so it doesn't predict selectivities. Its 22 activation energies are 30 kJ/mol (51%) too low on average. No molecule tested an oxidation, fluoride's attack on Si, or any bond of Si or Ge but Si–O, and nothing tested HfO₂, ZrO₂, a low-k film or any III–V compound but AlN. For bonds of Ge, ωB97M-V rightly makes SiGe slower than Si in TMAH, but with a barrier 40 kJ/mol (46%) too high. That of Ge in H₂O₂ is 57 (83%) too high, which wrongly makes it slower than Si there, though it really etches far faster. In our own tests, three new searches in place of the one, with an earlier and less thorough way of following them up, moved 102 barriers by 4 kJ/mol (6%) on average, 13 of them by over 10, and by at most 26. Converging and vibrating the structures again in a triple-zeta basis on every atom moved 21 smaller cases' barriers by 1.2 kJ/mol (1.4%) on average, and by at most 4. The forces leave out the grid's response. Adding it, on a finer grid, moved 34 structures' free energies by 0.3 kJ/mol on average (0.4% of a typical barrier), and by at most 3.", "separate_reactants": {"about": "The zero of every level is the cluster alone at 1 mol/L, and the etchant together with its waters at 1 mol/L, each in the continuum. That leaves out the coming together of HF and H₃O⁺ from a dilute bath, whose free energy is +21 kJ/mol by ωB97M-V at 1 mol/L, from three waters round each.", "cluster": {"centre": "Ge2", "centre's_charge": 0.23, "centre's_neighbours": [{"atoms": "Ge2–Si1", "group": "SiH₃, which leaves", "length_ang": 2.39, "bond_order": 1.01, "charge": 0.43}, {"atoms": "Ge2–H6", "group": "H", "length_ang": 1.542, "bond_order": 0.97, "charge": -0.09, "angle_from_the_leaving_atom": 111}, {"atoms": "Ge2–H7", "group": "H", "length_ang": 1.542, "bond_order": 0.97, "charge": -0.09, "angle_from_the_leaving_atom": 111}, {"atoms": "Ge2–H8", "group": "H", "length_ang": 1.542, "bond_order": 0.97, "charge": -0.09, "angle_from_the_leaving_atom": 111}], "highest_filled_eV": -10.049, "lowest_empty_eV": 1.314}, "etchant_with_its_waters": {"molecules": "HF + H₃O⁺ + 3 H₂O", "highest_filled_eV": -12.274, "imaginary_modes_counted_as_real_per_cm": ["30i"]}}, "mechanism": "direct: no adduct of the new group was found to lie on the path", "lowest_path_found": [{"point": "the reactants' complex", "molecules": "GeSiH₆ + HF + H₃O⁺ + 3 H₂O", "free_energy_at_25_C_kJ_per_mol": {"ωB97M-V": 31.6, "PBE0-D3(BJ)": 28.7, "r²SCAN-D4": 31.8, "LC-ωPBE-D3(BJ)": 29.6, "CCSD(T)": 34.3, "ωB97M-V in C-PCM": 47.6}, "energy_without_thermal_terms_by_ωB97M-V_kJ_per_mol": -18.8, "centre": "Ge1", "centre's_charge": 0.22, "centre's_neighbours": [{"atoms": "Ge1–Si2", "group": "SiH₃, which leaves", "length_ang": 2.392, "bond_order": 1.0, "charge": 0.42}, {"atoms": "Ge1–H8", "group": "H", "length_ang": 1.544, "bond_order": 0.97, "charge": -0.09, "angle_from_the_leaving_atom": 111}, {"atoms": "Ge1–H9", "group": "H", "length_ang": 1.544, "bond_order": 0.97, "charge": -0.09, "angle_from_the_leaving_atom": 110}, {"atoms": "Ge1–H10", "group": "H", "length_ang": 1.542, "bond_order": 0.97, "charge": -0.07, "angle_from_the_leaving_atom": 111}]}, {"point": "saddle 1", "what": "Between the two ends of its descents, Ge1–F3 forms, Ge1–Si2 breaks, H14 moves from F3 to O7, H15 moves from O4 to Si2 and H22 moves from O7 to O6.", "unstable_mode_per_cm": "672i", "that_mode_mostly_changes": ["Si2–H15", "O4–H15"], "free_energy_at_25_C_kJ_per_mol": {"ωB97M-V": 190.7, "PBE0-D3(BJ)": 186.5, "r²SCAN-D4": 182.5, "LC-ωPBE-D3(BJ)": 199.2, "CCSD(T)": 206.1, "ωB97M-V in C-PCM": 208.7}, "energy_without_thermal_terms_by_ωB97M-V_kJ_per_mol": 143.9, "centre": "Ge1", "centre's_charge": 0.73, "centre's_neighbours": [{"atoms": "Ge1–Si2", "group": "SiH₃, which leaves", "length_ang": 3.032, "bond_order": 0.31, "charge": 0.02}, {"atoms": "Ge1–F3", "group": "F", "length_ang": 1.929, "bond_order": 0.42, "charge": -0.59, "hydrogen_bonds_accepted": 1, "angle_from_the_leaving_atom": 165}, {"atoms": "Ge1–H8", "group": "H", "length_ang": 1.525, "bond_order": 0.94, "charge": -0.09, "angle_from_the_leaving_atom": 89}, {"atoms": "Ge1–H9", "group": "H", "length_ang": 1.524, "bond_order": 0.94, "charge": -0.09, "angle_from_the_leaving_atom": 94}, {"atoms": "Ge1–H10", "group": "H", "length_ang": 1.528, "bond_order": 0.93, "charge": -0.07, "angle_from_the_leaving_atom": 70}], "other_changing_bonds": [{"atoms": "Si2–H15", "length_ang": 1.982, "bond_order": 0.37}, {"atoms": "O4–H15", "length_ang": 1.149, "bond_order": 0.48}, {"atoms": "O6–H22", "length_ang": 1.373, "bond_order": 0.28}, {"atoms": "O7–H22", "length_ang": 1.089, "bond_order": 0.55}]}, {"point": "the products' complex", "molecules": "GeH₃F + SiH₄ + H₃O⁺ + 3 H₂O", "free_energy_at_25_C_kJ_per_mol": {"ωB97M-V": 0.8, "PBE0-D3(BJ)": 22.4, "r²SCAN-D4": 16.5, "LC-ωPBE-D3(BJ)": 12.7, "CCSD(T)": 5.1, "ωB97M-V in C-PCM": 11.1}, "energy_without_thermal_terms_by_ωB97M-V_kJ_per_mol": -40.3, "centre": "Ge1", "centre's_charge": 0.9, "centre's_neighbours": [{"atoms": "Ge1–Si2", "group": "SiH₄, which leaves", "length_ang": 4.318, "bond_order": 0, "charge": 0.57}, {"atoms": "Ge1–F3", "group": "F", "length_ang": 1.833, "bond_order": 0.55, "charge": -0.56, "hydrogen_bonds_accepted": 2}, {"atoms": "Ge1–H8", "group": "H", "length_ang": 1.529, "bond_order": 0.95, "charge": -0.08}, {"atoms": "Ge1–H9", "group": "H", "length_ang": 1.529, "bond_order": 0.95, "charge": -0.08}, {"atoms": "Ge1–H10", "group": "H", "length_ang": 1.529, "bond_order": 0.95, "charge": -0.09}]}], "barrier": {"at_25_C_kJ_per_mol": {"ωB97M-V": 190.7, "PBE0-D3(BJ)": 186.5, "r²SCAN-D4": 182.5, "LC-ωPBE-D3(BJ)": 199.2, "CCSD(T)": 206.1, "ωB97M-V in C-PCM": 208.7}, "range_over_the_methods_kJ_per_mol": 26.2, "that_range_as_percent_of_ωB97M-V's_barrier": 14, "by_ωB97M-V_it_runs": "from the separate reactants to saddle 1", "its_parts_by_ωB97M-V_kJ_per_mol": {"energy_in_a_vacuum": 196.6, "the_continuum": -52.7, "zero_point_energy": -0.6, "thermal_enthalpy": 1.6, "minus_T_times_entropy": 45.7}, "the_same_rise_by_the_structures'_B3LYP-D4_kJ_per_mol": 195.6}, "rates": [{"celsius": 25, "barrier_by_ωB97M-V_kJ_per_mol": 190.7, "log10_of_the_rate_per_second_with_1_mol_per_L_of_etchant_with_its_parts_together": {"ωB97M-V": -20.6, "PBE0-D3(BJ)": -19.9, "r²SCAN-D4": -19.2, "LC-ωPBE-D3(BJ)": -22.1, "CCSD(T)": -23.3, "ωB97M-V in C-PCM": -23.8}}, {"celsius": 80, "barrier_by_ωB97M-V_kJ_per_mol": 199.6, "log10_of_the_rate_per_second_with_1_mol_per_L_of_etchant_with_its_parts_together": {"ωB97M-V": -16.7, "PBE0-D3(BJ)": -16.0, "r²SCAN-D4": -15.4, "LC-ωPBE-D3(BJ)": -17.9, "CCSD(T)": -18.9, "ωB97M-V in C-PCM": -19.3}}], "another_path": {"mechanism": "dissociative: the bond breaks before the new group binds", "points": ["the reactants' complex", {"point": "saddle 2", "what": "Between the two ends of its descents, Ge1–Si2 breaks, H14 moves from F3 to Si2 and H23 moves from O7 to F3.", "unstable_mode_per_cm": "1062i", "that_mode_mostly_changes": ["F3–H14", "Si2–H14"], "free_energy_at_25_C_kJ_per_mol": {"ωB97M-V": 193.2, "PBE0-D3(BJ)": 190.2, "r²SCAN-D4": 184.1, "LC-ωPBE-D3(BJ)": 195.5, "CCSD(T)": 198.9, "ωB97M-V in C-PCM": 204.1}, "energy_without_thermal_terms_by_ωB97M-V_kJ_per_mol": 146.9, "centre": "Ge1", "centre's_charge": 0.48, "centre's_neighbours": [{"atoms": "Ge1–Si2", "group": "SiH₄, which leaves", "length_ang": 2.662, "bond_order": 0.46, "charge": 0.64}, {"atoms": "Ge1–H8", "group": "H", "length_ang": 1.528, "bond_order": 0.96, "charge": -0.05, "angle_from_the_leaving_atom": 92}, {"atoms": "Ge1–H9", "group": "H", "length_ang": 1.527, "bond_order": 0.96, "charge": -0.04, "angle_from_the_leaving_atom": 125}, {"atoms": "Ge1–H10", "group": "H", "length_ang": 1.529, "bond_order": 0.96, "charge": -0.04, "angle_from_the_leaving_atom": 93}], "other_changing_bonds": [{"atoms": "Si2–H14", "length_ang": 1.738, "bond_order": 0.4}, {"atoms": "F3–H14", "length_ang": 1.393, "bond_order": 0.18}, {"atoms": "F3–H23", "length_ang": 1.438, "bond_order": 0.2}, {"atoms": "O7–H23", "length_ang": 1.033, "bond_order": 0.63}]}, {"point": "intermediate 1", "what": "an intermediate with the bond broken and nothing in its place", "molecules": "GeH₃⁺ + SiH₄ + HF + 4 H₂O", "free_energy_at_25_C_kJ_per_mol": {"ωB97M-V": 133.1, "PBE0-D3(BJ)": 151.1, "r²SCAN-D4": 145.9, "LC-ωPBE-D3(BJ)": 148.9, "CCSD(T)": 138.6, "ωB97M-V in C-PCM": 145.1}, "energy_without_thermal_terms_by_ωB97M-V_kJ_per_mol": 95.7, "centre": "Ge1", "centre's_charge": 0.74, "centre's_neighbours": [{"atoms": "Ge1–Si2", "group": "SiH₄, which leaves", "length_ang": 3.166, "bond_order": 0.16, "charge": 0.82}, {"atoms": "Ge1–H8", "group": "H", "length_ang": 1.519, "bond_order": 0.97, "charge": -0.03, "angle_from_the_leaving_atom": 106}, {"atoms": "Ge1–H9", "group": "H", "length_ang": 1.525, "bond_order": 0.96, "charge": -0.03, "angle_from_the_leaving_atom": 101}, {"atoms": "Ge1–H10", "group": "H", "length_ang": 1.52, "bond_order": 0.97, "charge": -0.03, "angle_from_the_leaving_atom": 86}]}, {"point": "held point 1", "what": "No lower saddle was found for this part, in which Ge1–F3 forms and H16 moves from F3 to O6. In its place this is the structure relaxed with Ge1–F3 held apart, from which DFT falls to the bonded side when it's let go.", "force_left_on_that_bond_eV_per_ang": 0.04, "free_energy_at_25_C_kJ_per_mol": {"ωB97M-V": 146.0, "PBE0-D3(BJ)": 168.4, "r²SCAN-D4": 166.9, "LC-ωPBE-D3(BJ)": 163.5, "CCSD(T)": 147.4, "ωB97M-V in C-PCM": 156.6}, "energy_without_thermal_terms_by_ωB97M-V_kJ_per_mol": 104.1, "centre": "Ge1", "centre's_charge": 0.73, "centre's_neighbours": [{"atoms": "Ge1–Si2", "group": "SiH₄, which leaves", "length_ang": 3.152, "bond_order": 0.16, "charge": 0.81}, {"atoms": "Ge1–F3", "group": "FH", "length_ang": 3.369, "bond_order": 0, "charge": -0.58, "hydrogen_bonds_accepted": 0, "angle_from_the_leaving_atom": 138}, {"atoms": "Ge1–H8", "group": "H", "length_ang": 1.519, "bond_order": 0.97, "charge": -0.03, "angle_from_the_leaving_atom": 104}, {"atoms": "Ge1–H9", "group": "H", "length_ang": 1.52, "bond_order": 0.97, "charge": -0.03, "angle_from_the_leaving_atom": 85}, {"atoms": "Ge1–H10", "group": "H", "length_ang": 1.526, "bond_order": 0.96, "charge": -0.03, "angle_from_the_leaving_atom": 104}]}, "the products' complex"], "barrier_at_25_C_kJ_per_mol": {"ωB97M-V": 193.2, "PBE0-D3(BJ)": 190.2, "r²SCAN-D4": 184.1, "LC-ωPBE-D3(BJ)": 195.5, "CCSD(T)": 198.9, "ωB97M-V in C-PCM": 204.1}}, "net_reaction": {"about": "That bond's reaction with the neutral reagent, between separate molecules in the continuum with no explicit water, each at 1 mol/L but for water, which is pure. Against eight measured equilibria, ωB97M-V's net reactions are 28 kJ/mol (109%) too favourable for the four in which HF replaces a borate's OH, and 6 (47%) off on average for the rest. Against the NBS tables (Wagman et al., J. Phys. Chem. Ref. Data 11, Suppl. 2, 1982), ωB97M-V in SMD hydrates a lone HF 14 kJ/mol (43%) too weakly, and a water 4 kJ/mol (16%) too strongly, which by itself makes the side with HF too high.", "smiles": "F + [SiH3][GeH3] >> [F][GeH3] + [SiH4]", "free_energy_at_25_C_kJ_per_mol": {"ωB97M-V": -43.1, "PBE0-D3(BJ)": -25.7, "r²SCAN-D4": -37.9, "LC-ωPBE-D3(BJ)": -34.5, "CCSD(T)": -32.4, "ωB97M-V in C-PCM": -38.1}, "energy_without_thermal_terms_by_ωB97M-V_kJ_per_mol": -36.3}, "other_saddles_or_held_points": {"about": "These are the structures' own B3LYP-D4 energies, with no thermal terms, above the reactants' complex. None is on the paths above.", "list": [{"between": ["the reactants' complex", "a side reaction's product"], "is_a_saddle": true, "energy_kJ_per_mol": 158.4, "changing_bonds_ang": ["Ge–Si 2.66", "Ge–H 1.85", "Si–F 2.73", "F–H 1.40"]}]}, "starts_in_the_search": 8369, "series": ["Ge–SiH₃, with H or SiH₃ on the centre, in which what changes is the number of SiH₃ groups on the centre", "Ge–SiH₃, with H or OH on the centre, in which what changes is the number of OH groups on the centre", "Ge–SiH₃, with H or F on the centre, in which what changes is the number of F groups on the centre", "MH₃–M′H₃, in which what changes is the elements M and M′", "GeH₃–SiH₃ with each etchant"], "structures_ang": {"the separate cluster": ["Si -0.064 -1.006 -0.659", "Ge 0.063 0.990 0.649", "H -1.444 -1.201 -1.174", "H 0.865 -0.924 -1.816", "H 0.305 -2.189 0.162", "H -0.323 2.220 -0.197", "H 1.495 1.201 1.182", "H -0.896 0.911 1.854"], "the reactants' complex": ["Ge -2.592 1.331 -0.866", "Si -1.934 -0.918 -0.381", "F 2.420 -0.764 -1.638", "O 0.720 1.708 1.017", "O 2.097 -2.176 0.233", "O 1.255 1.482 -1.363", "O 0.944 -0.726 2.195", "H -2.200 2.282 0.285", "H -1.888 1.826 -2.148", "H -4.116 1.439 -1.075", "H -2.024 -1.186 1.078", "H -2.817 -1.879 -1.093", "H -0.536 -1.150 -0.818", "H 1.696 0.584 -1.503", "H 0.766 0.825 1.470", "H 2.259 -1.412 -0.791", "H -0.191 2.025 1.136", "H 1.654 -1.671 0.970", "H 1.493 -2.903 0.006", "H 0.438 1.496 -1.894", "H 0.984 1.576 -0.296", "H 1.485 -0.702 3.002", "H 0.086 -1.087 2.474"], "saddle 1": ["Ge 1.041 -0.835 0.770", "Si -0.219 -3.429 -0.164", "F 2.161 0.507 1.584", "O -1.786 -0.985 -1.209", "O -0.529 1.198 -1.886", "O -0.765 2.848 0.281", "O 1.442 2.905 1.370", "H 1.477 -0.565 -0.667", "H -0.282 -0.257 1.260", "H 1.666 -2.008 1.522", "H -1.151 -4.254 -1.015", "H 1.135 -3.933 -0.579", "H -0.410 -4.022 1.204", "H 1.756 1.945 1.495", "H -1.053 -1.715 -0.708", "H -2.444 -0.735 -0.534", "H -1.293 -0.137 -1.478", "H 0.412 1.003 -2.039", "H -0.856 1.579 -2.718", "H -0.703 2.260 -0.515", "H 1.370 3.315 2.251", "H 0.454 2.881 0.912", "H -1.425 2.435 0.862"], "the products' complex": ["Ge 2.866 2.019 0.374", "Si -1.120 1.035 1.713", "F 2.147 0.571 -0.489", "O 1.047 -1.780 0.504", "O -3.139 -1.684 -0.439", "O 0.016 0.551 -2.284", "O -0.724 -1.724 -1.355", "H 4.050 2.386 -0.522", "H 3.235 1.449 1.744", "H 1.711 3.021 0.374", "H 0.287 0.933 2.169", "H -1.803 -0.267 1.911", "H -1.818 2.079 2.504", "H -1.154 1.401 0.278", "H -0.052 -1.830 -0.587", "H 1.668 -2.523 0.441", "H 1.568 -0.985 0.267", "H -3.165 -1.594 0.528", "H -3.619 -2.507 -0.629", "H 0.792 0.708 -1.708", "H -0.612 1.255 -2.053", "H -1.670 -1.709 -0.973", "H -0.511 -0.807 -1.767"], "saddle 2": ["Ge -0.616 -1.637 1.100", "Si 1.196 -2.701 -0.534", "F 2.277 -0.611 0.850", "O -0.289 2.522 1.345", "O -0.074 0.896 -2.014", "O -2.210 1.515 -0.372", "O 1.565 1.536 -0.141", "H -1.586 -1.392 -0.055", "H -0.387 -0.424 1.998", "H -0.825 -2.954 1.847", "H 1.580 -1.869 -1.688", "H 2.305 -3.424 0.115", "H 0.073 -3.608 -0.861", "H 1.154 -1.405 0.622", "H -0.341 2.089 2.211", "H -1.065 2.185 0.836", "H 0.895 1.950 0.517", "H -0.917 1.127 -1.554", "H -0.045 1.455 -2.806", "H -2.921 2.108 -0.666", "H -2.659 0.705 -0.078", "H 0.989 1.281 -0.951", "H 1.900 0.654 0.280"], "intermediate 1": ["Ge -0.674 -1.497 1.235", "Si 1.735 -0.259 2.874", "F 0.930 1.197 0.543", "O 1.842 -0.144 -1.655", "O -0.480 -0.725 -2.993", "O -2.430 0.303 -1.410", "O -1.199 2.110 0.044", "H -0.204 -1.557 -0.209", "H -0.897 -2.813 1.973", "H -1.472 -0.290 1.702", "H 2.903 0.077 2.046", "H 0.873 0.846 3.310", "H 2.023 -1.235 3.943", "H 0.888 -1.170 1.915", "H -1.698 1.451 -0.537", "H 1.571 0.368 -0.862", "H 2.432 0.447 -2.147", "H 0.379 -0.539 -2.536", "H -0.527 -1.691 -3.059", "H -1.750 -0.096 -2.015", "H -3.113 0.667 -1.994", "H -0.025 1.625 0.314", "H -1.109 2.922 -0.480"], "held point 1": ["Ge -1.833 0.604 -0.865", "Si -2.421 -2.249 0.339", "F -0.249 3.434 0.047", "O 1.567 -1.840 -0.678", "O 2.758 0.725 -1.160", "O 1.291 1.701 0.901", "O -0.014 -0.743 1.384", "H -0.361 0.554 -1.236", "H -2.244 1.118 0.505", "H -2.851 0.734 -1.994", "H -3.565 -2.831 -0.388", "H -1.223 -3.101 0.357", "H -2.796 -1.604 1.605", "H 2.032 -1.015 -0.924", "H 0.998 -1.561 0.072", "H 0.379 2.750 0.397", "H 0.426 0.135 1.362", "H 3.723 0.794 -1.082", "H 2.544 1.141 -2.011", "H 1.883 2.046 1.588", "H 1.880 1.389 0.162", "H 0.102 -1.067 2.290", "H -2.026 -1.112 -0.668"]}, "run_times": ["search by a learned potential (OrbMol-v2) plus a model of solvation, 2 runs (15 to 23 atoms): 392 to 1,665 s each on 16 vCPUs (AMD EPYC, Intel Xeon).", "convergence of saddles, with the descents to their ends, by B3LYP-D4 in C-PCM water, in PySCF, 4 runs (23 atoms): 470 to 924 s each on 8 vCPUs (AMD EPYC, Intel Xeon).", "relaxation of the lowest candidates by B3LYP-D4 in C-PCM water, in PySCF, 4 runs (23 atoms): 98 to 778 s each on 8 vCPUs (AMD EPYC).", "vibrations by B3LYP-D4 in C-PCM water, in PySCF, 7 runs (23 atoms): 366 to 459 s each on 16 vCPUs (AMD EPYC, Intel Xeon).", "search by a learned potential (OrbMol-v2) plus a model of solvation, 4 runs (2 to 8 atoms): 11 to 20 s each on 4 vCPUs (AMD EPYC).", "relaxation of the lowest candidates by B3LYP-D4 in C-PCM water, in PySCF, 5 runs (2 to 15 atoms): 12 to 165 s each on 4 vCPUs (AMD EPYC, Intel Xeon).", "vibrations by B3LYP-D4 in C-PCM water, in PySCF, 5 runs (2 to 15 atoms): 7 to 311 s each on 4 vCPUs (AMD EPYC).", "def2-TZVPD single points in PySCF, in four functionals in SMD water, and in ωB97M-V also in C-PCM and a vacuum, 11 runs (2 to 23 atoms): 11 to 493 s each on 4 vCPUs (AMD EPYC, Intel Xeon)."]}